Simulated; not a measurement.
{"property": "how strain changes a hop's barrier", "host": "SiGe ordered as zinc blende", "formula": "SiGe", "defect": "an interstitial Al", "symbol": "Al_i", "method": "Plane-wave PAW DFT, in a supercell of 256 sites with one k-point away from Γ, Gaussian smearing of 0.01 eV and no symmetry, at 0 K and without vibrations, dispersion or spin–orbit coupling. The starts are the lowest form and the highest saddle of the lowest path for long-range travel that a search with elastic bands had found in r²SCAN, without strain and with an older build. r²SCAN relaxed the atoms to 0.005 eV/Å without strain, and to 0.01 at each strain of the series. The saddle, to twice those forces, came from a minimum-mode search that tested its curvature and order once but not its ends, and was mostly followed by relaxations across that mode and our own Newton steps along it. HSE06 and PBEsol each moved the atoms again, without strain. Each method has its own lattice and elastic constants, and its cutoff's middle is 450 eV in r²SCAN, 390 eV in HSE06 and 390 eV in PBEsol. Each relaxed cell was searched for lower electronic states. A strained one starts from the unstrained structure and magnetic order, so another form may come lower under strain. Dipoles come from the stress less the perfect supercell's, averaged over the defect's own symmetry. Charged formation energies have Kumagai and Oba's correction, with r²SCAN's static permittivity and its slope in the strain. Their dipoles take the band edge's own slope, in place of the program's estimated offset. A barrier is a plain difference of energies.", "known_error": "This kind missed its check against measurements. The main methods missed five measured migration volumes, all small, by 93% of their mean size on average. Only one was in a host with a gap, germanium, where r²SCAN has the right sign but over twice the size. No saddle's anisotropy was checked. A migration volume can depend on the supercell's size, mostly in oxides and Ge. In r²SCAN a larger supercell changed 13 of 77 migration volumes by over 10% and 0.5 Å³, with a median of 19% among those. Ten of them were among the 32 in oxides, and two among the five in Ge.", "definitions": "Strain and stress are positive in tension. The conventional cell's a lies along x and its b in the plane of x and y, and tensors are listed as xx, yy, zz, yz, xz and xy. The elastic dipole is minus the formation energy's slope in the strain, with the atoms' chemical potentials fixed. The relaxation volume is that energy's slope in the pressure, where 1 Å³ is 6.24 meV/GPa. It's the crystal's change of volume at a fixed number of sites. An atom's listed neighbours are only its nearest, and may leave out bonds that are over about a tenth longer. A charged defect's values depend on where its electrons go, and have the Fermi level tied to the valence band's top unless they name the conduction band. Where a strain splits either edge, dipoles and slopes take its mean. The barrier is the saddle's energy over the lowest form's, which needn't lie beside it, and leaves out the defect's formation. The migration dipole is the saddle's less the mean over the lowest form's orientations, and a positive migration volume means that pressure raises the barrier. Under biaxial strain the crystal is a film on the named plane with a free face, and under uniaxial stress a bar along the named direction with free sides, both by linear elasticity. Slopes are for the printed orientation under each equivalent plane or direction. The series takes at each sign the one that lowers the energy most, as if the defect could turn, and does so for the form and the saddle separately, so it gives the easiest copy of this hop, which needn't be enough for long-range travel. The barrier's slopes hold only while a strain splits the lowest form's orientations by less than kT.", "notes": ["By the search, a change of spin on the way could lower the barrier.", "This charge needn't be the stable one at a given Fermi level.", "In r²SCAN the search for lower electronic states lowered the saddle by 0.14 eV, and the values are for that lower state.", "The series has no value for the saddle at any strain, since its run didn't finish."], "host_crystal": {"space_group": "F-43m", "a_b_c_Å": {"r²SCAN": [5.547, 5.547, 5.547], "HSE06": [5.551, 5.551, 5.551], "PBEsol": [5.54, 5.54, 5.54]}, "volume_per_atom_Å3": {"r²SCAN": 21.33, "HSE06": 21.38, "PBEsol": 21.25}, "bulk_modulus_GPa": {"r²SCAN": 84, "HSE06": 85, "PBEsol": 81}, "elastic_constants_in_r²SCAN_GPa": {"C11": 149, "C12": 52, "C44": 77}, "band_gap_eV": {"r²SCAN": 0.77, "HSE06": 1.1, "PBEsol": 0.46}, "gap_under_pressure_meV_per_GPa": {"r²SCAN": -17.5, "HSE06": -17.6, "PBEsol": -19.4}}, "lowest_form": {"charge": 1, "net_spin_μB": 0, "structure_in_r²SCAN": {"point_group_within_0.04_Å": "-43m", "in_words": "One Al lies between the sites, with 4 Si at 2.50 Å and 6 Ge at 2.84 Å.", "nearest_atoms_Å": ["Al 0.00 0.00 0.00", "Si -1.45 1.45 -1.45", "Si 1.44 -1.45 -1.45", "Si 1.44 1.45 1.45", "Si -1.45 -1.44 1.44", "Ge 0.00 -2.84 0.00", "Ge -2.84 0.00 0.00", "Ge 0.00 2.84 0.00", "Ge 2.84 0.00 0.00", "Ge 0.00 0.00 -2.84", "Ge 0.00 0.00 2.84"]}, "Bader_charges_and_volumes_in_r²SCAN": "Al +1.45 e and 9.4 Å³; the perfect host's Ge -0.35 e and 23.4 Å³; the perfect host's Si +0.35 e and 19.2 Å³", "elastic_dipole_eV": {"r²SCAN": [8.7, 8.7, 8.7, 0.0, 0.0, 0.0], "HSE06": [8.9, 8.9, 8.9, 0.0, 0.0, 0.0], "PBEsol": [8.2, 8.2, 8.2, 0.0, 0.0, 0.0]}, "relaxation_volume_Å3": {"r²SCAN": 16.5, "HSE06": 16.7, "PBEsol": 16.2}, "relaxation_volume_with_the_Fermi_level_at_the_conduction_band_Å3": {"r²SCAN": 13.7, "HSE06": 13.9, "PBEsol": 13.1}}, "saddle": {"charge": 1, "net_spin_μB": 0, "structure_in_r²SCAN": {"point_group_within_0.04_Å": "m", "in_words": "One Al lies between the sites, with 1 Ge at 2.42 Å, 1 Si at 2.53 Å, 2 Ge at 2.67 Å and 3 Si at 2.81 to 2.82 Å. One Si lies between the sites, with 3 Ge at 2.36 to 2.48 Å and 1 Al at 2.53 Å. A site of Si, which in the perfect crystal has 4 neighbours at a mean 2.40 Å, is empty, with 4 Ge at 2.54 to 2.60 Å from its middle. The largest moments, in μB, are -0.21 on Si and 0.12 on Al.", "nearest_atoms_Å": ["Si -0.85 -0.18 -0.85", "Al 0.93 -0.32 0.93", "Ge -1.54 1.98 -1.54", "Ge 1.42 2.00 1.42", "Ge -1.62 -0.99 1.36", "Ge 1.36 -0.99 -1.62", "Si 2.81 0.61 2.81", "Si 2.71 -2.28 -0.06", "Si -0.06 -2.28 2.71"]}, "Bader_charges_and_volumes_in_r²SCAN": "Al +1.53 e and 9.9 Å³; Si -0.17 e and 21.2 Å³", "elastic_dipole_eV": {"r²SCAN": [9.2, 8.8, 9.2, 2.4, 3.7, 2.4], "HSE06": [9.2, 8.9, 9.2, 2.4, 3.5, 2.4], "PBEsol": [8.0, 8.5, 8.0, 1.8, 2.6, 1.8]}, "relaxation_volume_Å3": {"r²SCAN": 17.2, "HSE06": 17.1, "PBEsol": 16.1}, "relaxation_volume_with_the_Fermi_level_at_the_conduction_band_Å3": {"r²SCAN": 14.4, "HSE06": 14.3, "PBEsol": 13.0}}, "hop": {"largest_moves_between_its_ends": "Al by (-1.2, 1.6, -1.2) Å and Si by (-1.2, -1.3, -1.2) Å", "barrier_eV": {"r²SCAN": 1.24, "HSE06": 1.25, "PBEsol": 1.16}, "migration_dipole_eV": {"r²SCAN": [0.5, 0.2, 0.5, 2.4, 3.7, 2.4], "HSE06": [0.3, 0.0, 0.3, 2.4, 3.5, 2.4], "PBEsol": [-0.2, 0.3, -0.2, 1.8, 2.6, 1.8]}, "migration_volume_Å3": {"r²SCAN": 0.8, "HSE06": 0.4, "PBEsol": -0.1}, "slopes_of_the_barrier": {"meV_per_%_of_biaxial_strain": {"(0 0 1), (1 0 0)": {"r²SCAN": -3, "HSE06": -1, "PBEsol": -2}, "(0 1 0)": {"r²SCAN": -10, "HSE06": -7, "PBEsol": 7}}, "meV_per_%_of_strain_under_uniaxial_stress": {"[1 1 0], [0 1 1]": {"r²SCAN": -26, "HSE06": -25, "PBEsol": -20}, "[1 -1 0], [0 1 -1]": {"r²SCAN": 23, "HSE06": 24, "PBEsol": 18}, "[1 0 -1]": {"r²SCAN": 34, "HSE06": 33, "PBEsol": 30}, "[1 0 1]": {"r²SCAN": -43, "HSE06": -40, "PBEsol": -24}}}, "classical_rates_with_an_assumed_prefactor_of_1e13_per_s": {"at_400_°C": {"log10_of_hops_per_s": {"r²SCAN": 3.7, "HSE06": 3.6, "PBEsol": 4.3}, "factor_at_1_GPa_of_pressure": {"r²SCAN": 0.92, "HSE06": 0.95, "PBEsol": 1.0}, "range_of_the_methods_in_decades": 0.7}, "at_1000_°C": {"log10_of_hops_per_s": {"r²SCAN": 8.1, "HSE06": 8.0, "PBEsol": 8.4}, "factor_at_1_GPa_of_pressure": {"r²SCAN": 0.96, "HSE06": 0.98, "PBEsol": 1.0}, "range_of_the_methods_in_decades": 0.4}}}, "agreement_of_the_methods": "Each of the defect's volumes and slopes has 3 methods. Of the 10 that aren't close to zero, they differ on the sign of 2 (the migration volume and the biaxial slope for the barrier on (0 1 0)), and their range is a median 17% of the largest size.", "series_in_r²SCAN": {"hydrostatic_pressure": {"volume_change_%": [-1.5, 0.0, 1.5], "pressure_GPa": [1.31, 0.0, -1.22], "lowest_form": {"mean_distance_from_Al_to_its_4_nearest_Si_Å": [2.494, 2.502, 2.511]}, "saddle": {"mean_distance_from_Al_to_its_3_nearest_Ge_Å": [null, 2.588, null]}, "barrier_eV": [null, 1.239, null]}, "biaxial_strain_on_(0 0 1)_unless_another_is_named": {"strain_%": [-2.0, -1.0, 0.0, 1.0, 2.0], "stress_GPa": [-3.53, -1.7, 0.0, 1.59, 3.07], "volume_change_per_unit_strain": 1.3, "lowest_form": {"mean_distance_from_Al_to_its_4_nearest_Si_Å": [2.488, 2.495, 2.502, 2.51, 2.519]}, "saddle": {"mean_distance_from_Al_to_its_3_nearest_Ge_Å": [null, null, 2.588, null, null]}, "barrier_eV": [null, null, 1.239, null, null]}, "uniaxial_stress_along_[1 1 0]_unless_another_is_named": {"strain_%": [-1.0, 0.0, 1.0], "stress_GPa": [-1.63, 0.0, 1.55], "volume_change_per_unit_strain": 0.63, "lowest_form": {"mean_distance_from_Al_to_its_4_nearest_Si_Å": [2.499, 2.502, 2.506]}, "saddle": {"mean_distance_from_Al_to_its_3_nearest_Ge_Å": [null, 2.588, null]}, "barrier_eV": [null, 1.239, null]}}, "run_times": ["r²SCAN relaxation and search for lower states of the perfect supercell, in the DFT code (256 atoms): 131 s on 32 vCPUs (AMD EPYC).", "r²SCAN relaxation and search for lower states, in the DFT code (257 atoms): 274 s on 32 vCPUs (AMD EPYC).", "r²SCAN relaxations and searches for lower states under strain of the perfect supercell, in the DFT code, 6 runs (256 atoms): 213 to 448 s each on 32 vCPUs (AMD EPYC).", "r²SCAN relaxations and searches for lower states under strain, in the DFT code (257 atoms): 1,738 s on 32 vCPUs (AMD EPYC).", "r²SCAN saddle search and search for lower states, in the DFT code (257 atoms): 15,451 s on 32 vCPUs (AMD EPYC).", "HSE06 relaxation and search for lower states of the perfect supercell, in the DFT code (256 atoms): 55 s on one H200.", "HSE06 relaxation and search for lower states, in the DFT code (257 atoms): 67 s on one H100.", "HSE06 saddle search and search for lower states, in the DFT code (257 atoms): 1,158 s on one H100.", "PBEsol relaxation and search for lower states of the perfect supercell, in the DFT code (256 atoms): 169 s on 16 vCPUs (AMD EPYC).", "PBEsol relaxation and search for lower states, in the DFT code (257 atoms): 269 s on 16 vCPUs (Intel Xeon 6975P-C).", "PBEsol saddle search and search for lower states, in the DFT code (257 atoms): 4,425 s on 16 vCPUs (Intel Xeon 6975P-C)."]}